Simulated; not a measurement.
{"formula": "Fe3O4", "space_group": "Imma", "property": "a calculation that gave no result", "of": {"calculation": "a swap", "settings": {"elements": "electronegative"}}, "method": {"name": "a swap, for the crystal as relaxed in r²SCAN+U (U = 2.5 eV on Fe)", "program": "dft"}, "notes": ["Those differ slightly, which adds to the error of any difference between the runs, and can by itself fail a check.", "The remaining notes are on the crystal's structure and ground state.", "In our tests on oxides, the gap in r²SCAN with a U missed measured ones by 0.5 eV on average, and was about as often too wide as too narrow.", "r²SCAN+U can choose the wrong magnetic order, or give one to a crystal that really has none."], "structure": {"cell": {"a": 5.914, "b": 5.979, "c": 8.506}, "sites": [["Fe", "4a", 0, 0, 0], ["Fe", "4c", 0.25, 0.25, 0.25], ["Fe", "4e", 0, 0.25, 0.6309], ["O", "8h", 0, 0.0041, 0.2382], ["O", "8i", 0.2358, 0.25, 0.9982]], "relaxed_in": "r²SCAN+U (U = 2.5 eV on Fe)", "starting_structure": "a calculated one from the Materials Project"}, "ground_state": {"method": "r²SCAN+U", "program": "dft", "energy_above_hull_meV_per_atom": 0, "magnetic_order": "ferrimagnetic"}, "notes_on_the_results": {"notes": ["The calculation didn't finish."]}, "run_times": {"this_calculation": ["The learned potential PET-OMat, relaxations of a supercell with an antisite pair (84 atoms, 6 defect positions): 2.5 min on 16 vCPUs (AMD EPYC).", "r²SCAN+U relaxation in a fixed cell, with its SCF unconverged, 2 runs (84 atoms, 16 k-points, spin-polarised): 29 to 36 min each on 16 vCPUs (AMD EPYC).", "r²SCAN+U relaxation in a fixed cell, unfinished, 2 runs (84 atoms, 16 k-points, spin-polarised): 5.0 h each on 32 vCPUs (AMD EPYC).", "r²SCAN+U relaxation in a fixed cell, 4 runs (84 atoms, 16 k-points, spin-polarised): from 25 min (27 steps) to 50 min (51 steps) on 16 vCPUs (AMD EPYC), summing to 2.4 h.", "r²SCAN+U single point, 4 runs (spin-polarised): from 17 s (14 atoms, 96 k-points) to 12 min (84 atoms, 16 k-points) on 16 vCPUs (AMD EPYC), summing to 21 min.", "r²SCAN+U single point, with its SCF unconverged, 2 runs (84 atoms, 16 k-points, spin-polarised): 18 to 28 min each on 16 vCPUs (AMD EPYC).", "r²SCAN+U single point, 2 runs (84 atoms, 16 k-points, spin-polarised): 41 to 50 min each on 32 vCPUs (Intel Xeon).", "Together these used 444 vCPU-hours."]}}